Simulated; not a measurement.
{"material": "amorphous SiO₂/largely crystalline HfO₂ with an oxide layer of 50% Al and 50% Sc", "family": "dipole layers between amorphous silica and largely crystalline hafnia", "design": {"dopant": "Sc", "codopant": "Al", "share": 50}, "added_cations_1e14_per_cm2": {"Al": 3.63, "Sc": 3.63}, "method": "Learned potentials made this structure. NEP89 quenched the two films, and PET-MAD relaxed them, and then, with every mass set to 25 u, melted the middle of the stack at 5000 K, held it at 3200 K for 4.5 ps, cooled it to 1400 K in 9 ps and then to 100 K, and relaxed it. r²SCAN at 500 eV (PAW, Γ point, dipole correction) then relaxed it for up to 12 steps, towards 0.12 eV/Å. Atoms tagged 0 stayed where the potentials put them, and those tagged 2 moved as one body. The undoped stacks' and crystalline oxides' values were calculated beforehand in the DFT code, with the same PAW files. A threshold shift is the vacuum step of a blank, which is the same stack with a layer of HfO₂, less this stack's.", "check_against_measurements": "This method missed its check: for six elements, differences between mean shifts were 0.32 V off, where 0.25 was allowed and predicting no change gives 0.44. That supports a large change's direction, and not its size. The other quantities are unchecked. Measured with Al alone, in other stacks: +40 mV for each 10¹⁴/cm² (Suarez-Segovia et al., IEEE Electron Device Letters), and +0.12 V for 0.56 nm of its oxide (Zheng et al., IEEE Transactions on Electron Devices, 2022). Measured with Sc alone, in other stacks: −0.05 V for a whole film of its oxide, with fixed charge taken out (Adachi et al., ECS Transactions 11(4), 157, 2007).", "limits": "There is no silicon channel, gate metal or fixed charge, and the layer was put at the interface by hand. The potentials have no explicit long-range electrostatics. PET-MAD's energies favour large dipoles more than r²SCAN's do, so it probably exaggerates differences between layers. The slab's free faces can set its gap. The melt's height is fixed by an assumed volume for each oxide, which the added thickness mostly repeats.", "note": "This is one small glass. Its step scatters from glass to glass by 0.6 to 1.2 V, depending on the layer, so only the mean of many is a prediction. A state's shares are as the DFT code divides it among the atoms, and another division would give other shares.", "zero_of_the_shifts": "The blank only adds HfO₂ to HfO₂, which should shift nothing, yet its vacuum step lies 0.26 ± 0.05 V from that of the stack with no layer, for an unknown cause. So the zero of these shifts is unsure by about that much, and those from the blank were mostly more negative than the measured ones. This layer's mean shift is negative from the blank and positive from the stack with no layer, so the calculation doesn't show which way it moves a threshold.", "threshold_shift_of_all_cells_V": {"mean": -0.108, "standard_error": 0.071, "cells": 127, "mean_from_the_stack_with_no_layer": 0.156}, "left_out_of_the_mean_because": "the gap was under 0.2 eV", "r2SCAN": {"vacuum_step_hafnia_less_silica_eV": -3.595, "slab_gap_eV": 0.04, "highest_filled_state_shares": {"O": 0.95, "Si": 0.05, "Hf": 0.0, "Sc": 0.0, "Al": 0.0}, "lowest_empty_state_shares": {"O": 0.4, "Si": 0.0, "Hf": 0.57, "Sc": 0.02, "Al": 0.0}, "threshold_shift_V": 2.329, "largest_force_left_eV_per_angstrom": 0.091, "dopants": {"Al": {"effective_coordination_number": 4.15, "oxygen_bond_angstrom": 1.784, "share_of_its_oxygens_on_Si": 0.53, "share_of_its_oxygens_on_Hf": 0.4}, "Sc": {"effective_coordination_number": 4.68, "oxygen_bond_angstrom": 2.058, "share_of_its_oxygens_on_Si": 0.5, "share_of_its_oxygens_on_Hf": 0.5}}, "Si_O_Si_bridges": 39, "oxygens_on_one_Si": 18, "O_O_bonds": 0}, "structure_from_the_learned_potentials": {"cell_angstrom": [10.5, 10.5, 29.0], "elements": "O O Si O O O O O O Si Si O Si Si Si O O O Si O O O Si O O O Si Si O O Si O O O Si O Si O O Si O O O O O Si O Si O Si Si O O Si Si Si O O O O O Si O O O O Si Si O O O O Hf O O Hf Hf O O Hf O O O Hf O O O O O O O O O Hf O O O Hf Hf O O Hf O Hf O O Hf O Hf O Hf O O O Hf O Hf Hf O O O O O Hf Hf O Hf Hf Hf Hf O O O O O O Hf O O O O Hf O O O O O Sc Sc O O O O Sc Al Al Al O O Al Sc O O O", "tags": "01111011100000101111101111100001011011100010001001100011011011101101010121122121111122211211222211222111122221212111122222112112111111221122222211111111111111111111", "positions_angstrom": [[4.499, 5.243, 8.302], [1.913, 2.711, 10.081], [5.498, 5.145, 11.364], [8.01, 7.973, 13.834], [4.091, 10.081, 12.815], [5.368, 9.921, 8.131], [6.448, 5.947, 15.414], [8.666, 1.334, 11.76], [9.365, 5.84, 11.343], [0.792, 3.009, 8.952], [7.914, 2.068, 6.678], [8.447, 5.785, 8.811], [2.76, 0.124, 5.937], [0.438, 2.083, 6.167], [8.123, 5.414, 10.342], [2.792, 8.955, 5.524], [10.147, 9.91, 13.493], [6.93, 9.79, 12.269], [9.784, 5.014, 12.691], [6.704, 6.05, 10.737], [7.731, 0.724, 14.262], [0.823, 3.657, 5.782], [3.112, 9.688, 11.544], [6.216, 1.204, 10.086], [6.249, 1.919, 12.479], [7.9, 3.808, 10.673], [2.458, 1.994, 11.405], [3.788, 9.513, 8.325], [1.086, 4.467, 8.233], [6.609, 2.054, 5.672], [2.963, 7.455, 6.355], [5.374, 7.68, 12.869], [4.731, 3.863, 6.047], [5.858, 4.805, 12.895], [6.621, 8.601, 13.353], [4.02, 1.155, 5.519], [3.874, 7.033, 12.558], [8.68, 5.276, 13.853], [3.981, 1.634, 11.187], [8.201, 5.135, 7.354], [9.337, 1.757, 5.924], [6.716, 5.608, 6.785], [9.945, 3.458, 12.234], [8.079, 3.522, 7.382], [2.84, 0.066, 7.556], [6.01, 0.874, 8.547], [4.118, 5.989, 11.339], [5.057, 2.26, 6.205], [9.622, 5.495, 6.584], [9.055, 2.754, 11.064], [7.229, 6.492, 16.662], [3.342, 8.028, 7.832], [1.396, 0.926, 5.477], [5.08, 5.308, 6.772], [8.664, 2.764, 15.378], [4.356, 9.861, 14.404], [7.493, 1.018, 7.868], [1.896, 0.396, 11.683], [3.298, 6.212, 13.82], [1.676, 6.366, 6.372], [2.799, 8.154, 12.004], [5.466, 2.21, 11.101], [9.914, 2.674, 9.729], [4.261, 6.503, 5.974], [3.537, 9.653, 9.98], [0.602, 5.322, 13.587], [0.707, 5.04, 6.721], [7.398, 0.792, 12.695], [0.707, 1.94, 7.749], [2.122, 2.757, 12.788], [5.08, 1.998, 7.818], [5.283, 3.722, 10.63], [8.952, 4.852, 21.984], [7.078, 2.76, 17.947], [9.124, 2.252, 19.394], [3.701, 2.265, 23.089], [7.201, 2.266, 23.091], [3.678, 0.1, 17.737], [5.45, 6.214, 23.464], [3.008, 1.413, 16.215], [1.971, 0.026, 19.909], [3.322, 8.886, 15.205], [3.489, 7.846, 17.896], [9.409, 8.972, 17.947], [0.197, 8.988, 21.708], [8.953, 3.409, 23.513], [3.7, 8.987, 21.705], [2.615, 3.375, 15.678], [8.814, 6.787, 16.616], [3.704, 6.266, 21.506], [8.728, 10.196, 19.557], [5.411, 2.378, 19.771], [7.195, 8.986, 21.706], [8.945, 10.1, 21.991], [7.198, 6.267, 21.506], [8.946, 0.966, 23.464], [1.99, 5.616, 19.757], [7.13, 6.645, 19.509], [5.448, 10.104, 21.994], [7.205, 3.737, 21.698], [1.95, 3.407, 23.507], [0.472, 1.332, 19.339], [8.684, 1.499, 16.488], [5.437, 3.772, 18.356], [8.834, 5.147, 19.867], [0.201, 6.268, 21.504], [5.453, 4.854, 21.982], [5.449, 0.969, 23.47], [0.197, 7.511, 23.094], [0.968, 2.274, 17.354], [3.699, 7.512, 23.094], [0.627, 7.79, 18.007], [8.944, 8.655, 23.518], [5.479, 5.168, 19.879], [0.072, 6.308, 19.381], [5.413, 7.749, 19.688], [2.038, 7.721, 16.287], [0.199, 2.264, 23.088], [1.948, 6.212, 23.46], [3.703, 3.736, 21.696], [1.949, 0.965, 23.461], [0.196, 1.017, 21.504], [0.323, 7.78, 15.207], [7.242, 1.173, 19.273], [7.195, 7.511, 23.095], [0.195, 4.801, 18.109], [2.072, 4.065, 17.613], [1.948, 10.099, 21.989], [5.157, 9.182, 18.159], [3.81, 6.454, 19.371], [8.892, 7.6, 19.39], [2.023, 2.654, 19.541], [5.426, 10.352, 19.789], [0.132, 0.032, 17.721], [3.706, 1.017, 21.507], [1.948, 8.654, 23.517], [3.622, 1.3, 19.456], [7.26, 3.209, 14.79], [7.196, 1.017, 21.507], [0.201, 3.737, 21.694], [5.446, 8.658, 23.523], [1.952, 4.851, 21.982], [8.949, 6.214, 23.462], [5.451, 3.411, 23.509], [9.202, 4.055, 16.234], [7.058, 5.328, 17.885], [4.395, 0.863, 15.015], [8.806, 3.862, 18.239], [10.165, 5.757, 15.51], [1.725, 5.748, 16.204], [3.875, 5.112, 17.89], [1.412, 0.602, 15.302], [6.647, 7.771, 17.517], [2.39, 4.488, 14.007], [0.017, 1.186, 16.284], [7.501, 0.164, 15.897], [9.456, 8.729, 14.52], [6.645, 0.023, 17.481], [3.83, 2.62, 17.752], [6.967, 4.823, 14.176], [0.568, 0.998, 13.409], [5.919, 9.347, 14.71], [10.059, 2.236, 14.687], [8.765, 9.42, 16.061]]}, "structure_after_r2SCAN": {"cell_angstrom": [10.5, 10.5, 29.0], "elements": "O O Si O O O O O O Si Si O Si Si Si O O O Si O O O Si O O O Si Si O O Si O O O Si O Si O O Si O O O O O Si O Si O Si Si O O Si Si Si O O O O O Si O O O O Si Si O O O O Hf O O Hf Hf O O Hf O O O Hf O O O O O O O O O Hf O O O Hf Hf O O Hf O Hf O O Hf O Hf O Hf O O O Hf O Hf Hf O O O O O Hf Hf O Hf Hf Hf Hf O O O O O O Hf O O O O Hf O O O O O Sc Sc O O O O Sc Al Al Al O O Al Sc O O O", "tags": "01111011100000101111101111100001011011100010001001100011011011101101010121122121111122211211222211222111122221212111122222112112111111221122222211111111111111111111", "positions_angstrom": [[4.499, 5.243, 8.302], [1.934, 2.736, 10.047], [5.257, 5.269, 11.109], [7.675, 8.196, 13.869], [3.796, 10.15, 12.81], [5.368, 9.921, 8.131], [6.079, 6.218, 15.3], [8.574, 1.494, 11.807], [9.086, 6.033, 11.341], [0.792, 3.009, 8.952], [7.914, 2.068, 6.678], [8.447, 5.785, 8.811], [2.76, 0.124, 5.937], [0.438, 2.083, 6.167], [7.935, 5.513, 10.28], [2.792, 8.955, 5.524], [9.808, 10.147, 13.466], [6.689, 9.997, 12.262], [9.504, 5.226, 12.673], [6.493, 6.15, 10.523], [7.437, 0.957, 14.247], [0.823, 3.657, 5.782], [2.898, 9.743, 11.484], [6.103, 1.256, 10.093], [6.157, 2.168, 12.406], [7.762, 3.894, 10.595], [2.336, 2.006, 11.398], [3.788, 9.513, 8.325], [1.086, 4.467, 8.233], [6.609, 2.054, 5.672], [2.963, 7.455, 6.355], [5.129, 7.84, 12.776], [4.731, 3.863, 6.047], [5.646, 5.022, 12.681], [6.3, 8.814, 13.326], [4.02, 1.155, 5.519], [3.671, 7.122, 12.417], [8.379, 5.488, 13.819], [3.879, 1.687, 11.328], [8.201, 5.135, 7.354], [9.337, 1.757, 5.924], [6.716, 5.608, 6.785], [9.733, 3.673, 12.236], [8.079, 3.522, 7.382], [2.84, 0.066, 7.556], [6.01, 0.874, 8.547], [3.899, 6.145, 11.149], [5.057, 2.26, 6.205], [9.622, 5.495, 6.584], [8.941, 2.899, 11.029], [6.801, 6.818, 16.563], [3.342, 8.028, 7.832], [1.396, 0.926, 5.477], [5.08, 5.308, 6.772], [8.324, 3.07, 15.338], [4.013, 10.05, 14.395], [7.493, 1.018, 7.868], [1.693, 0.454, 11.605], [3.099, 6.25, 13.649], [1.676, 6.366, 6.372], [2.541, 8.224, 11.938], [5.321, 2.311, 11.034], [9.925, 2.724, 9.8], [4.261, 6.503, 5.974], [3.472, 9.711, 9.976], [0.312, 5.572, 13.573], [0.707, 5.04, 6.721], [7.218, 0.984, 12.661], [0.707, 1.94, 7.749], [1.852, 2.786, 12.739], [5.08, 1.998, 7.818], [5.063, 3.784, 10.517], [8.497, 5.361, 21.939], [6.644, 3.139, 17.895], [8.695, 2.688, 19.336], [3.246, 2.774, 23.045], [6.746, 2.775, 23.047], [3.269, 0.501, 17.685], [4.995, 6.723, 23.42], [2.64, 1.765, 16.115], [1.538, 0.506, 19.866], [2.984, 9.104, 15.233], [3.022, 8.279, 17.923], [8.971, 9.416, 17.984], [-0.258, 9.498, 21.663], [8.498, 3.919, 23.469], [3.245, 9.497, 21.66], [2.224, 3.727, 15.569], [8.4, 7.033, 16.591], [3.25, 6.775, 21.461], [8.289, 10.649, 19.589], [4.97, 2.841, 19.744], [6.74, 9.496, 21.662], [8.49, 10.61, 21.946], [6.744, 6.777, 21.461], [8.491, 1.475, 23.419], [1.535, 6.128, 19.777], [6.684, 7.052, 19.43], [4.993, 10.613, 21.95], [6.75, 4.247, 21.653], [1.495, 3.916, 23.463], [0.067, 1.818, 19.283], [8.316, 1.824, 16.469], [5.008, 4.187, 18.307], [8.358, 5.587, 19.811], [-0.254, 6.777, 21.46], [4.998, 5.363, 21.938], [4.994, 1.478, 23.426], [-0.258, 8.02, 23.05], [0.629, 2.607, 17.284], [3.244, 8.021, 23.049], [0.162, 8.216, 18.004], [8.49, 9.165, 23.474], [5.046, 5.614, 19.834], [-0.379, 6.706, 19.329], [4.991, 8.193, 19.635], [1.587, 8.102, 16.328], [-0.256, 2.774, 23.043], [1.493, 6.721, 23.416], [3.248, 4.245, 21.651], [1.494, 1.474, 23.416], [-0.258, 1.526, 21.46], [-0.069, 8.083, 15.186], [6.814, 1.606, 19.234], [6.74, 8.021, 23.05], [-0.2, 5.115, 18.167], [1.666, 4.431, 17.505], [1.493, 10.608, 21.944], [4.73, 9.576, 18.11], [3.361, 6.882, 19.342], [8.428, 8.031, 19.367], [1.635, 3.126, 19.467], [4.977, 10.806, 19.73], [-0.287, 0.436, 17.74], [3.252, 1.526, 21.462], [1.494, 9.164, 23.472], [3.209, 1.734, 19.383], [6.909, 3.511, 14.783], [6.741, 1.527, 21.463], [-0.254, 4.246, 21.649], [4.991, 9.168, 23.478], [1.498, 5.36, 21.938], [8.494, 6.723, 23.418], [4.996, 3.921, 23.464], [8.917, 4.341, 16.195], [6.598, 5.686, 17.817], [4.013, 1.076, 14.96], [8.368, 4.286, 18.166], [9.789, 6.08, 15.432], [1.292, 6.15, 16.281], [3.414, 5.503, 17.896], [1.05, 0.867, 15.288], [6.181, 8.097, 17.41], [2.086, 4.618, 13.776], [-0.338, 1.506, 16.24], [7.154, 0.483, 15.881], [9.076, 9.024, 14.517], [6.286, 0.359, 17.456], [3.447, 3.008, 17.652], [6.625, 5.087, 14.056], [0.18, 1.247, 13.304], [5.576, 9.555, 14.68], [9.709, 2.49, 14.65], [8.402, 9.726, 16.063]]}, "run_times": ["melt and quench of 2 cells with the learned potential PET-MAD, 64 runs (164 atoms): 2,060 to 5,225 s each on 4 vCPUs (AMD EPYC, Intel Xeon).", "r²SCAN relaxation, 128 runs (164 atoms): 98 to 963 s each on 16 vCPUs (AMD EPYC, Intel Xeon).", "HSE06 single point, 4 runs (164 atoms): 377 to 1,376 s each on 16 vCPUs (AMD EPYC, Intel Xeon)."]}